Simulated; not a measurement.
{"formula": "Ti5Ru4Zn", "space_group": "P4/mmm", "property": "optical response and colour of a metal", "method": {"name": "r²SCAN", "program": "dft", "known_error": "In our tests on 21 metals, its reflectance near 633 nm missed the measured one by 4 percentage points in the median, but by 19 to 28 in copper, TiN and AuAl₂, and in an earlier test by 38 in VN."}, "notes": ["The spectrum is that of independent particles, without local fields or spin–orbit coupling. The free electrons' damping isn't calculated, but taken as 0.1 eV. The transitions between bands are smeared by 0.1 eV, and their lifetimes, which would smooth peaks and dips, are left out.", "A reflectance is a flat surface's at normal incidence, and the colour is that of its mirror reflection in daylight. They and ε are means over polarisations. The film is free-standing and has that mean ε, and the sunlight is AM1.5G. The sphere is far smaller than the wavelength, and a value for a range is a mean over photon energy.", "The lowest plasmon is taken as the first energy at which ε₁ rises through zero with an ε₂ under 2, or under 5 if that zero is sharp. The strongest peak of energy loss can lie far higher. Over 8 eV ε₁ often grazes zero, so the plasmon can be many eV wide, and another zero could have counted. Its energy hasn't been tested against measurement."], "structure": {"cell": {"a": 3.075, "c": 15.401}, "sites": [["Ti", "1a", 0, 0, 0], ["Ti", "2g", 0, 0, 0.1986], ["Ti", "2g", 0, 0, 0.3961], ["Ru", "2h", 0.5, 0.5, 0.0994], ["Ru", "2h", 0.5, 0.5, 0.299], ["Zn", "1d", 0.5, 0.5, 0.5]], "relaxed_in": "r²SCAN", "starting_structure": "a calculated one from the Alexandria database"}, "values": {"unscreened_plasma_energy_of_free_electrons_eV": 2.78, "least_unscreened_plasma_energy_over_polarisations_eV": 2.02, "polarisation_of_plasmon_and_onset": "across c", "lowest_plasmon_eV": 11.97, "interband_onset_eV": null, "reflectance_percent": {"450 nm": 60, "550 nm": 58, "633 nm": 58, "650 nm": 57}, "permittivity_at_633_nm": {"ε1": 18, "ε2": 35}, "interband_ε2": {"0.5 eV": 64, "0.75 eV": 33, "1 eV": 23, "1.25 eV": 21, "1.5 eV": 25, "2 eV": 35, "3 eV": 25, "5 eV": 13}, "colour_CIELAB": {"L*": 81, "a*": 1, "b*": -1, "C*": 1}, "sunlight_absorbed_by_an_opaque_piece_percent": 44, "daylight_through_a_10_nm_film_percent": 12, "width_of_hyperbolic_range_eV": 0.0, "absorption_of_a_small_sphere_in_water_um2_per_um3": {"400 to 700 nm": 7.6, "700 to 1350 nm": 3.2}, "mean_interband_ε2_from_800_to_2500_nm": 29}, "ground_state": {"method": "r²SCAN", "program": "dft", "energy_above_hull_meV_per_atom": 12, "magnetic_order": "none"}, "notes_on_the_results": {"notes": ["The free electrons' plasma energy is 2.78 eV (3.1 across c and 2.0 along c). The plasmon is given for light polarised across c, where the crystal conducts best. That polarisation's ε₁ first rises through zero at 0.76 eV, but with an ε₂ of 29 that is too damped to count as a plasmon. The lowest zero that is sharp, or has little loss, is the plasmon at 11.97 eV.", "Up to 8 eV, the mean ε₂ of the transitions between bands has a local peak of 35 at 2.0 eV. For light polarised across c, the ε₂ of the transitions between bands is already over 1 at 0.3 eV, the lowest energy that is looked at, so no onset is given. A clear window, in which it stays under 1 just above the plasmon, is looked for only where the plasmon lies under 5 eV.", "At 633 nm, depending on the polarisation, it reflects 59% across c and 56% along c, a contrast of 3 points.", "The absorption of a small sphere of it in water has no strong, clear peak between 0.5 and 5 eV, but rises to 34 μm² per μm³ by 5 eV. The sphere's plasmon needs ε₁ near −3.5 and a small ε₂.", "From 3.47 eV to 3.84 eV, ε₁ is negative for one polarisation and positive for another, and that is the widest of several such stretches. But to count as hyperbolic it has to be larger in size than ε₂ in both, and no such range is 0.05 eV wide. Within that stretch it comes nearest at 3.76 eV, where ε is −4.3 + 24i across c and 0.42 + 23i along c."]}, "run_times": {"this_property": ["r²SCAN single point with independent-particle optics (10 atoms, 392 k-points, 159 bands, k·p interpolation between the k-points): 2.2 min on 4 vCPUs (AMD EPYC)."]}}